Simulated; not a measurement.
{"material": "amorphous SiO₂/largely crystalline HfO₂ with an oxide layer of 75% V and 25% Lu", "family": "dipole layers between amorphous silica and largely crystalline hafnia", "design": {"dopant": "Lu", "codopant": "V", "share": 75}, "added_cations_1e14_per_cm2": {"Lu": 1.81, "V": 5.44}, "method": "Learned potentials made this structure. NEP89 quenched the two films, and PET-MAD relaxed them, and then, with every mass set to 25 u, melted the middle of the stack at 5000 K, held it at 3200 K for 4.5 ps, cooled it to 1400 K in 9 ps and then to 100 K, and relaxed it. r²SCAN at 500 eV (PAW, Γ point, dipole correction) then relaxed it for up to 12 steps, towards 0.12 eV/Å. Atoms tagged 0 stayed where the potentials put them, and those tagged 2 moved as one body. The undoped stacks' and crystalline oxides' values were calculated beforehand in the DFT code, with the same PAW files. A threshold shift is the vacuum step of a blank, which is the same stack with a layer of HfO₂, less this stack's.", "check_against_measurements": "This method missed its check: for six elements, differences between mean shifts were 0.32 V off, where 0.25 was allowed and predicting no change gives 0.44. That supports a large change's direction, and not its size. The other quantities are unchecked. No measured shift was compared for Lu. No measured shift was compared for V.", "limits": "There is no silicon channel, gate metal or fixed charge, and the layer was put at the interface by hand. The potentials have no explicit long-range electrostatics. PET-MAD's energies favour large dipoles more than r²SCAN's do, so it probably exaggerates differences between layers. The slab's free faces can set its gap. The melt's height is fixed by an assumed volume for each oxide, which the added thickness mostly repeats.", "note": "This is one small glass. Its step scatters from glass to glass by 0.6 to 1.2 V, depending on the layer, so only the mean of many is a prediction. A state's shares are as the DFT code divides it among the atoms, and another division would give other shares.", "zero_of_the_shifts": "The blank only adds HfO₂ to HfO₂, which should shift nothing, yet its vacuum step lies 0.26 ± 0.05 V from that of the stack with no layer, for an unknown cause. So the zero of these shifts is unsure by about that much, and those from the blank were mostly more negative than the measured ones. This layer's mean shift is negative from the blank and positive from the stack with no layer, so the calculation doesn't show which way it moves a threshold.", "threshold_shift_of_all_cells_V": {"mean": -0.112, "standard_error": 0.066, "cells": 127, "mean_from_the_stack_with_no_layer": 0.15}, "r2SCAN": {"vacuum_step_hafnia_less_silica_eV": -1.98, "slab_gap_eV": 1.67, "highest_filled_state_shares": {"O": 0.91, "Si": 0.03, "Hf": 0.0, "V": 0.0, "Lu": 0.06}, "lowest_empty_state_shares": {"O": 0.28, "Si": 0.01, "Hf": 0.01, "V": 0.7, "Lu": 0.0}, "threshold_shift_V": -0.019, "largest_force_left_eV_per_angstrom": 0.159, "dopants": {"Lu": {"effective_coordination_number": 4.66, "oxygen_bond_angstrom": 2.139, "share_of_its_oxygens_on_Si": 0.45, "share_of_its_oxygens_on_Hf": 0.18}, "V": {"effective_coordination_number": 3.81, "oxygen_bond_angstrom": 1.723, "share_of_its_oxygens_on_Si": 0.13, "share_of_its_oxygens_on_Hf": 0.57}}, "Si_O_Si_bridges": 45, "oxygens_on_one_Si": 6, "O_O_bonds": 0}, "HSE06_on_that_structure": {"vacuum_step_hafnia_less_silica_eV": -2.097, "slab_gap_eV": 2.864}, "structure_from_the_learned_potentials": {"cell_angstrom": [10.5, 10.5, 30.0], "elements": "O O O O Si O O Si O O O Si O O Si O O Si O O O O O O O O O O Si O Si O Si O O Si O Si O O O O Si O Si O O Si O O Si Si Si O O Si O O O O O Si Si O Si Si O Si Si Si O O O O O O O O O O O Hf Hf O Hf Hf O O O O O O O O O O O O O Hf O Hf O Hf O O O Hf O O O O Hf O O O O O Hf O Hf O Hf Hf Hf Hf Hf Hf Hf Hf O O O Hf Hf O O Hf O O O Hf O Hf O O O O O V V O Lu V O V V O O O O O O V O O Lu O O O", "tags": "10111101010011110011001101001001100010001001010101010111000000010100100111211111222121211122212122222212121112221111221211211111212212222222111211111111111111111111111111", "positions_angstrom": [[0.97, 2.058, 9.769], [8.316, 8.392, 5.52], [5.347, 3.573, 11.409], [1.99, 0.637, 12.002], [1.867, 2.245, 12.389], [9.248, 5.235, 12.855], [6.318, 6.711, 5.342], [4.082, 3.464, 10.477], [1.421, 1.264, 5.595], [6.448, 0.898, 10.313], [6.534, 1.057, 6.02], [5.37, 5.598, 6.033], [4.28, 9.896, 10.341], [4.041, 4.858, 9.581], [8.891, 9.092, 11.521], [0.283, 2.676, 12.113], [9.181, 1.003, 5.662], [1.27, 0.757, 8.892], [7.846, 10.13, 12.145], [9.063, 1.239, 10.579], [0.269, 9.429, 5.796], [5.67, 9.144, 5.828], [8.672, 7.688, 12.292], [3.514, 7.472, 9.276], [2.613, 5.385, 7.636], [6.895, 5.848, 12.058], [7.86, 4.992, 8.198], [8.038, 2.604, 7.378], [5.626, 6.776, 12.634], [3.978, 0.631, 5.796], [2.709, 4.539, 6.252], [9.024, 6.098, 10.248], [3.793, 8.378, 10.608], [3.137, 3.019, 6.549], [5.168, 0.045, 8.094], [8.206, 8.943, 8.42], [1.316, 9.913, 9.739], [0.126, 0.5, 6.179], [1.202, 4.577, 5.66], [2.591, 0.856, 7.966], [2.775, 3.21, 11.432], [9.595, 8.329, 7.842], [6.825, 8.054, 6.103], [4.932, 7.601, 11.472], [2.78, 1.459, 6.464], [4.245, 2.074, 9.592], [8.992, 4.563, 5.858], [8.499, 6.188, 11.765], [10.44, 6.802, 5.868], [7.537, 2.165, 12.518], [10.389, 5.257, 6.341], [1.435, 9.776, 11.356], [3.793, 6.082, 8.477], [10.435, 9.428, 11.836], [9.435, 3.682, 9.984], [7.643, 1.063, 11.393], [3.939, 5.173, 5.364], [8.042, 10.459, 7.855], [7.034, 8.044, 7.732], [0.086, 0.824, 7.791], [4.993, 6.322, 7.434], [9.786, 8.22, 6.226], [7.77, 4.099, 6.848], [8.367, 8.883, 10.002], [9.235, 4.966, 9.067], [5.019, 0.647, 9.59], [6.305, 4.276, 6.19], [5.329, 0.082, 6.471], [10.159, 2.425, 10.648], [7.97, 1.132, 6.743], [10.423, 5.112, 7.975], [2.458, 8.522, 11.544], [8.709, 7.01, 15.123], [9.848, 3.621, 21.063], [5.727, 7.136, 24.604], [6.993, 3.506, 20.774], [4.508, 3.707, 20.743], [7.166, 1.796, 15.646], [4.574, 0.068, 21.037], [0.51, 7.118, 17.859], [8.49, 1.884, 22.842], [1.77, 8.881, 24.231], [4.356, 0.133, 23.131], [2.299, 5.316, 18.861], [9.604, 3.634, 23.131], [0.857, 5.105, 20.521], [5.768, 5.379, 22.648], [7.594, 4.463, 14.896], [6.265, 7.807, 13.739], [7.79, 4.48, 17.598], [8.169, 7.13, 24.657], [2.917, 0.132, 24.655], [3.241, 5.383, 22.843], [4.068, 1.567, 19.091], [0.476, 7.134, 24.603], [4.946, 7.189, 21.058], [5.727, 3.632, 24.606], [0.519, 8.88, 22.646], [2.918, 3.632, 24.658], [1.769, 5.382, 24.23], [8.168, 0.132, 24.655], [7.022, 8.881, 24.232], [4.629, 3.815, 17.451], [1.77, 1.88, 24.231], [1.835, 3.331, 20.398], [0.518, 5.383, 22.644], [9.862, 0.08, 21.032], [8.398, 3.743, 19.373], [7.66, 5.784, 19.976], [3.24, 1.883, 22.842], [8.492, 8.881, 22.842], [8.489, 5.383, 22.841], [8.584, 10.466, 19.287], [1.808, 2.713, 17.542], [9.962, 8.998, 19.07], [1.607, 7.011, 20.437], [8.168, 3.634, 24.658], [5.768, 1.874, 22.649], [3.15, 3.427, 18.68], [0.517, 1.873, 22.647], [9.025, 7.068, 19.235], [5.155, 3.529, 14.903], [7.02, 1.88, 24.233], [5.798, 5.347, 20.534], [6.426, 3.33, 16.842], [0.479, 1.852, 20.542], [5.802, 9.007, 20.528], [0.826, 8.964, 20.539], [4.355, 3.633, 23.135], [5.709, 1.907, 20.391], [2.918, 7.132, 24.656], [5.768, 8.88, 22.648], [9.745, 7.269, 21.015], [9.606, 0.133, 23.129], [7.02, 5.382, 24.233], [3.24, 8.882, 22.841], [0.477, 3.634, 24.6], [4.356, 7.134, 23.132], [5.728, 0.133, 24.604], [0.476, 0.132, 24.603], [7.448, 8.487, 19.36], [5.087, 7.485, 17.484], [10.251, 4.647, 15.42], [9.606, 7.133, 23.129], [4.808, 9.224, 18.696], [6.71, 8.33, 16.4], [6.757, 2.274, 18.566], [5.154, 6.147, 15.919], [4.678, 5.67, 13.342], [8.994, 5.311, 14.628], [2.022, 7.056, 18.476], [5.298, 6.12, 18.745], [6.381, 3.711, 13.087], [3.297, 10.4, 18.845], [9.91, 1.603, 15.515], [8.501, 0.767, 15.734], [4.272, 5.009, 15.016], [8.442, 0.102, 17.274], [9.469, 1.884, 19.179], [1.785, 0.367, 20.058], [8.253, 9.732, 14.715], [2.364, 8.77, 19.188], [2.857, 0.05, 17.353], [7.48, 8.236, 14.938], [7.025, 0.28, 20.488], [9.967, 5.18, 19.107], [1.186, 3.026, 15.614], [2.684, 4.815, 15.371], [2.163, 2.402, 13.933], [3.138, 7.376, 17.203]]}, "structure_after_r2SCAN": {"cell_angstrom": [10.5, 10.5, 30.0], "elements": "O O O O Si O O Si O O O Si O O Si O O Si O O O O O O O O O O Si O Si O Si O O Si O Si O O O O Si O Si O O Si O O Si Si Si O O Si O O O O O Si Si O Si Si O Si Si Si O O O O O O O O O O O Hf Hf O Hf Hf O O O O O O O O O O O O O Hf O Hf O Hf O O O Hf O O O O Hf O O O O O Hf O Hf O Hf Hf Hf Hf Hf Hf Hf Hf O O O Hf Hf O O Hf O O O Hf O Hf O O O O O V V O Lu V O V V O O O O O O V O O Lu O O O", "tags": "10111101010011110011001101001001100010001001010101010111000000010100100111211111222121211122212122222212121112221111221211211111212212222222111211111111111111111111111111", "positions_angstrom": [[0.989, 2.065, 9.763], [8.316, 8.392, 5.52], [5.336, 3.627, 11.444], [2.054, 0.655, 12.019], [1.914, 2.268, 12.384], [9.497, 5.39, 12.766], [6.318, 6.711, 5.342], [4.106, 3.464, 10.472], [1.421, 1.264, 5.595], [6.5, 0.901, 10.295], [6.534, 1.057, 6.02], [5.37, 5.598, 6.033], [4.403, 9.827, 10.383], [4.064, 4.822, 9.538], [8.921, 9.16, 11.515], [0.322, 2.662, 12.128], [9.181, 1.003, 5.662], [1.27, 0.757, 8.892], [7.888, 10.195, 12.168], [9.102, 1.257, 10.56], [0.269, 9.429, 5.796], [5.67, 9.144, 5.828], [8.692, 7.757, 12.272], [3.564, 7.436, 9.351], [2.613, 5.385, 7.636], [6.995, 5.87, 12.137], [7.86, 4.992, 8.198], [8.038, 2.604, 7.378], [5.727, 6.766, 12.784], [3.978, 0.631, 5.796], [2.709, 4.539, 6.252], [9.005, 6.14, 10.202], [3.857, 8.334, 10.691], [3.137, 3.019, 6.549], [5.168, 0.045, 8.094], [8.206, 8.943, 8.42], [1.362, 9.925, 9.752], [0.126, 0.5, 6.179], [1.202, 4.577, 5.66], [2.591, 0.856, 7.966], [2.773, 3.234, 11.395], [9.595, 8.329, 7.842], [6.825, 8.054, 6.103], [4.925, 7.517, 11.626], [2.78, 1.459, 6.464], [4.271, 2.032, 9.649], [8.992, 4.563, 5.858], [8.568, 6.255, 11.742], [10.44, 6.802, 5.868], [7.588, 2.25, 12.462], [10.389, 5.257, 6.341], [1.482, 9.799, 11.368], [3.793, 6.082, 8.477], [10.471, 9.481, 11.839], [9.468, 3.717, 10.021], [7.682, 1.109, 11.378], [3.939, 5.173, 5.364], [8.042, 10.459, 7.855], [7.034, 8.044, 7.732], [0.086, 0.824, 7.791], [4.993, 6.322, 7.434], [9.786, 8.22, 6.226], [7.77, 4.099, 6.848], [8.378, 8.933, 10.004], [9.235, 4.966, 9.067], [5.064, 0.616, 9.608], [6.305, 4.276, 6.19], [5.329, 0.082, 6.471], [10.192, 2.443, 10.656], [7.97, 1.132, 6.743], [10.423, 5.112, 7.975], [2.5, 8.546, 11.578], [8.781, 7.028, 15.154], [9.916, 4.19, 21.069], [5.79, 7.673, 24.626], [7.028, 3.957, 20.496], [4.585, 4.215, 20.832], [7.339, 1.809, 15.576], [4.58, 0.562, 21.037], [0.504, 7.744, 17.875], [8.553, 2.421, 22.864], [1.833, 9.418, 24.253], [4.419, 0.67, 23.153], [2.304, 5.88, 18.847], [9.667, 4.171, 23.153], [0.92, 5.687, 20.535], [5.831, 5.916, 22.67], [7.869, 4.481, 14.706], [6.386, 7.876, 13.816], [7.827, 4.336, 17.499], [8.232, 7.667, 24.679], [2.98, 0.669, 24.677], [3.304, 5.92, 22.865], [4.063, 2.133, 19.172], [0.54, 7.671, 24.625], [5.041, 7.695, 21.083], [5.79, 4.169, 24.628], [0.583, 9.417, 22.668], [2.981, 4.169, 24.681], [1.832, 5.919, 24.253], [8.232, 0.668, 24.677], [7.085, 9.418, 24.254], [4.756, 4.124, 17.362], [1.833, 2.417, 24.253], [1.896, 3.904, 20.409], [0.581, 5.92, 22.666], [9.898, 0.674, 21.062], [8.587, 4.369, 19.326], [7.668, 6.295, 19.743], [3.304, 2.42, 22.864], [8.555, 9.418, 22.864], [8.552, 5.92, 22.863], [8.497, 11.105, 19.339], [1.854, 3.186, 17.666], [9.945, 9.612, 19.152], [1.653, 7.588, 20.436], [8.232, 4.17, 24.68], [5.831, 2.411, 22.671], [3.208, 3.999, 18.692], [0.58, 2.41, 22.669], [9.075, 7.702, 19.232], [5.376, 3.522, 15.067], [7.084, 2.417, 24.255], [5.865, 5.83, 20.539], [6.47, 3.119, 16.921], [0.543, 2.401, 20.549], [5.852, 9.51, 20.567], [0.849, 9.555, 20.553], [4.418, 4.17, 23.157], [5.73, 2.32, 20.436], [2.981, 7.669, 24.678], [5.832, 9.417, 22.67], [9.755, 7.771, 21.032], [9.669, 0.67, 23.152], [7.084, 5.919, 24.255], [3.304, 9.419, 22.863], [0.54, 4.171, 24.622], [4.419, 7.671, 23.154], [5.791, 0.67, 24.626], [0.54, 0.669, 24.625], [7.446, 9.025, 19.378], [5.12, 7.869, 17.53], [10.48, 4.721, 15.327], [9.669, 7.67, 23.151], [4.827, 9.697, 18.729], [6.864, 8.481, 16.482], [6.711, 1.968, 18.577], [5.151, 6.444, 16.094], [4.93, 5.642, 13.63], [9.214, 5.383, 14.518], [2.03, 7.634, 18.466], [5.111, 6.486, 18.812], [6.385, 3.741, 13.139], [3.368, 10.916, 18.886], [10.114, 1.668, 15.459], [8.706, 0.817, 15.699], [4.484, 5.026, 15.403], [8.645, 0.338, 17.288], [9.51, 2.436, 19.188], [1.838, 0.912, 20.108], [8.475, 9.744, 14.745], [2.357, 9.342, 19.171], [2.976, 0.626, 17.379], [7.614, 8.292, 14.998], [7.097, 0.732, 20.771], [10.04, 5.789, 19.088], [1.327, 3.085, 15.632], [2.865, 4.874, 15.513], [2.282, 2.467, 13.916], [3.167, 7.929, 17.202]]}, "run_times": ["melt and quench of 2 cells with the learned potential PET-MAD, 64 runs (170 atoms): 2,165 to 5,495 s each on 4 vCPUs (AMD EPYC, Intel Xeon).", "r²SCAN relaxation, 128 runs (170 atoms): 115 to 897 s each on 16 vCPUs (AMD EPYC, Intel Xeon).", "HSE06 single point, 4 runs (170 atoms): 672 to 1,406 s each on 16 vCPUs (AMD EPYC, Intel Xeon)."]}